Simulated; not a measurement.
{"fragment": "Ti(N(CH3)2)3Cp", "formula": "TiC11H23N3", "covered_by": "Cl*, 16 in the cell, or 8.8 a nm²", "abbreviations": {"Cp": "cyclopentadienyl, C5H5"}, "face": "C54-TiSi₂(111)", "about": "Part of a network of reactions for the thermal atomic layer deposition of TiSi2 on itself. The slab was cut from the crystal at rev-vdW-DF2's lattice (a = 4.805, b = 8.267, c = 8.541 Å), and is 6.9 Å thick, with its lowest 42% of atoms held and Si outermost. In rev-vdW-DF2 it had the lowest surface energy of 26 endings of 9 low-index faces that aren't polar, each in its smallest cell, at chemical potentials midway between those of the film's equilibria with its two neighbouring solids. In rev-vdW-DF2's tests of this slab with Cl, CO and an adatom, a finer k-mesh than the energies' moved an energy of adsorption by up to 0.01 eV (1.1%), a wider cell (where the site was the same) by 0.006 eV (0.5%), and more held layers by 0.04 eV (3.5%), where the percentages are of those energies' mean size. The film is taken to be this form of the crystal, though it may grow in another, or be amorphous.", "method": "Plane-wave PAW DFT in our DFT code. rev-vdW-DF2 made the structures and vibrations, from starts that learned potentials proposed, and r²SCAN+rVV10, optB88-vdW and RPBE are single points on those structures. optB88-vdW is close kin to rev-vdW-DF2, so their agreement shows little. RPBE has no dispersion, so it binds large fragments too weakly, to the slab and to each other. A star marks what is adsorbed. Energies are electronic, with no zero-point energy unless they say so. PET-MAD ran with D3 dispersion. The slab is Ti32Si64, with its lowest 40 atoms held, in a cell of 1.82 nm² by 30 Å, with a dipole correction. Its k-mesh is 2×2 shifted for structures and 2×2 shifted for energies, which are extrapolated from a Gaussian smearing of 0.2 eV. Each energy had a search for lower electronic states. rev-vdW-DF2's also tested for a magnet, and the other methods have spin only where it found one. In a bond or a structure the slab's atoms are marked (s) and the layer's (l), and z is from the slab's highest atom under the layer alone. Atoms count as bonded within 1.22 times the sum of their covalent radii plus 0.1 Å, and hollows of different stacking aren't told apart. Wavenumbers are with the slab held still, so by the reduced mass the stretch of a bond to one of its atoms is too low, by up to about half where that atom is much the lighter. The layer is held still too, so the stretch of a heavy atom's bond to one of its light atoms can be several times too low. The layer's copies are spectators, and whatever the equation names is added to them. Every structure has that same count, which stay whole on the slab but are arranged anew, and its energy is taken against the layer alone, as its own search arranged it, which needn't be the lowest way. What is added can squeeze the spectators into the rest of a small cell, which can cost more than on a wide face at this coverage. Only a metal atom that is added, bare or in a complex, may bond to spectators, and not if one of its ligands is their like. Any other bond to one counts as another species, and so as another step. Whether such a layer would form, or last at a process's temperature, isn't tested here.", "the_layer_alone_in_rev-vdW-DF2": {"copies_by_their_bonds": {"Cl to 1 Si": 6, "Cl to 1 Si and 1 Ti": 6, "Cl to 2 Ti": 2, "Cl to 1 Si and 2 Ti": 2}, "it_rebuilds_the_face": "It moves atoms of the slab by up to about 1.2 Å."}, "known_errors": ["Against 9 binding energies of H, O and small molecules on Ru, Rh and Ir, derived from measurements, the mean absolute error was 0.33 eV (29% of the mean size) in rev-vdW-DF2, 0.49 (43%) in r²SCAN+rVV10, 0.33 (29%) in optB88-vdW and 0.29 (25%) in RPBE. In rev-vdW-DF2, all of them were too strong. RPBE's error is mostly that of NH₃ and two alkanes, which it binds too weakly or not at all. In rev-vdW-DF2, 7 differences between them of over 0.2 eV (0.61 on average) were 25% off, and 100% had the right sign. So rev-vdW-DF2 missed our pass mark (0.2 eV and 25%, with differences under 50% off and 85% right in sign). Trends between faces are barely tested. No measured case had a halogen, a precursor or a large ligand, or was on Mo or a compound.", "In all 26 whole reactions that were checked against tabulated enthalpies (of metal halides, carbonyls and RuO₄), all four methods put the way from the gaseous precursor to the film too far uphill, by a mean 1.6 to 1.9 eV a molecule (47% to 57% of the mean size). Their spread doesn't show this error, and how it's shared among the steps is unknown.", "That check is of clean faces. Among spectators only two values were checked, water's binding among O on Ru and CO's barrier to burning among O on Rh (with 0.44 of a layer, against the measured 0.5), and the mean absolute error was 0.18 eV (20% of the mean size) in rev-vdW-DF2, 0.33 (37%) in r²SCAN+rVV10, 0.18 (21%) in optB88-vdW and 0.27 (30%) in RPBE. These are too few for a pass.", "A lower arrangement may exist. A fragment that is no step's reactant has seldom had such a start.", "Of 161 random states and tops on covered faces, a search twice as long from another seed found one lower by over 0.1 eV for 29 (18%), by 1.12 eV at most, and only a higher one for 25. It found one for 1 of the 2 that had none.", "In 14 random cases with no spin in the narrower cells, VASP's r²SCAN+rVV10 gave the saddles' heights over their two ends within 0.008 eV of this program's on average (1.0% of their mean size), and 0.04 eV at worst."], "search": "The learned potential PET-MAD relaxed 112 starts, and then 128 changes to the lowest. The starts brought the free molecule down onto the layer or into a hole in it, or took its poses from the clean face, so a lower form may lie behind a barrier. Some were set aside, as one of the slab's atoms left its site (23 starts). Another learned potential relaxed the lowest again. DFT relaxed 4 of the proposed structures.", "reaction": "Ti(N(CH3)2)3Cp(g) → Ti(N(CH3)2)3(Cp)*", "its_energy_eV": {"covered": {"rev-vdW-DF2": -0.77, "r²SCAN+rVV10": -0.78, "optB88-vdW": -1.03, "RPBE": 0.37, "range": "1.40 eV, 190% of their mean size (0.26 eV without RPBE)", "signs": "differ, but only by RPBE's"}, "clean": {"rev-vdW-DF2": -1.24, "r²SCAN+rVV10": -1.36, "optB88-vdW": -1.38, "RPBE": 0.48}}, "rise_from_the_clean_face_eV": {"rev-vdW-DF2": 0.47, "r²SCAN+rVV10": 0.58, "optB88-vdW": 0.35, "RPBE": -0.11, "range": "0.69 eV, 183% of their mean size (0.23 eV without RPBE)", "signs": "differ, but only by RPBE's"}, "in_rev-vdW-DF2": {"bonded": "it lies clear of the slab", "bonded_on_the_clean_face": "N to 1 Si", "bonds_to_the_slab_Å": "none, and the nearest contact is 3.92 Å", "own_bonds_Å": {"Ti1–N6": 1.96, "C2–N6": 1.45, "N6–C7": 1.46, "Ti1–N15": 1.97, "C11–N15": 1.45, "N15–C16": 1.45, "Ti1–N24": 1.95, "C20–N24": 1.45, "N24–C25": 1.46, "Ti1–C29": 2.37, "Ti1–C31": 2.39, "C29–C31": 1.42, "Ti1–C33": 2.42, "C31–C33": 1.42, "Ti1–C35": 2.42, "C33–C35": 1.41, "Ti1–C37": 2.38, "C29–C37": 1.42, "C35–C37": 1.42}, "bader_charge_e": 0.29, "bader_charges_e": {"Ti1": 1.9, "C2": 0.34, "N6": -1.07, "C7": 0.33, "C11": 0.34, "N15": -1.06, "C16": 0.35, "C20": 0.35, "N24": -1.09, "C25": 0.31, "C29": -0.13, "C31": -0.14, "C33": -0.13, "C35": -0.12, "C37": -0.15}, "work_function_eV": {"the_layer_alone": 5.49, "with_it": 4.67}, "wavenumbers_cm-1": "17 26 32 38 40 54 62 80 94 103 113 124 127 147 155 187 192 199 203 205 213 228 234 256 266 273 304 324 337 350 364 386 404 517 541 546 600 602 785 791 797 833 835 883 889 922 928 951 1009 1018 1028 1030 1030 1046 1048 1055 1057 1063 1090 1092 1099 1118 1126 1128 1150 1206 1212 1218 1254 1360 1365 1376 1376 1380 1397 1403 1406 1411 1421 1424 1426 1427 1429 1430 1434 1435 1439 1443 1446 1449 1454 2833 2839 2854 2856 2860 2864 2877 2882 2892 2893 2900 2900 3011 3012 3025 3048 3049 3056 3123 3131 3140 3145 3154", "to_the_nearest_spectators_Å": ["H8–Cl(l) 2.96", "H34–Cl(l) 2.97", "H3–Cl(l) 2.99"], "structure_Å": "Ti1 0.00 0.00 5.45; C2 0.81 2.74 4.21; H3 0.87 2.93 3.12; H4 1.58 3.39 4.68; H5 -0.17 3.07 4.57; N6 1.06 1.34 4.51; C7 2.39 0.99 4.02; H8 2.51 1.28 2.96; H9 3.18 1.53 4.59; H10 2.58 -0.09 4.10; C11 0.75 -0.90 8.21; H12 0.04 -0.59 9.01; H13 0.37 -1.83 7.76; H14 1.71 -1.11 8.70; N15 0.89 0.13 7.20; C16 1.38 1.36 7.77; H17 1.53 2.12 6.99; H18 0.68 1.77 8.53; H19 2.35 1.20 8.28; C20 -0.25 -3.01 4.53; H21 -1.28 -2.77 4.27; H22 0.24 -3.42 3.63; H23 -0.25 -3.81 5.29; N24 0.47 -1.84 5.02; C25 1.87 -2.22 5.26; H26 2.38 -2.48 4.31; H27 2.42 -1.41 5.75; H28 1.92 -3.11 5.91; C29 -2.02 0.36 6.65; H30 -1.98 0.37 7.73; C31 -2.23 -0.78 5.83; H32 -2.38 -1.80 6.19; C33 -2.18 -0.37 4.47; H34 -2.30 -1.00 3.60; C35 -1.95 1.03 4.45; H36 -1.84 1.64 3.55; C37 -1.84 1.48 5.79; H38 -1.63 2.49 6.12; Cl(l) 3.33 -0.79 1.01; Cl(l) -3.07 -0.32 0.81; Cl(l) 1.13 1.84 0.35"}, "notes": ["Ti(N(CH3)2)3(Cp)* is bound differently on the clean face (N to 1 Si), so the two faces' values are of unlike states."], "doubts": ["Some of these results are doubtful; see the notes after them."], "notes_on_the_results": {"doubts": ["Ti(N(CH3)2)3(Cp)*, with the layer, moves an atom of the slab by about 1.81 Å, so it doesn't simply lie on the face as that was cut.", "In rev-vdW-DF2 1 of 4 starts of Ti(N(CH3)2)3(Cp)* didn't stay as they were. The lowest of those moved an atom of the surface by 1.9 Å, 0.11 eV above the given state."]}, "run_times": ["a search for a fragment's layers with the learned potential PET-MAD (128 atoms): 3,250 s on 16 vCPUs (AMD EPYC).", "anneals by molecular dynamics, and relaxations with a learned potential, and not DFT (112 atoms): 88 s on one shared H100.", "relaxations with a learned potential, and not DFT, 2 runs (112 to 150 atoms): 1 to 2 s each on one shared H100.", "rev-vdW-DF2 relaxation of a slab in our DFT code, 9 runs (112 to 150 atoms): 82 to 4,812 s each on 16 vCPUs (AMD EPYC, Intel Xeon).", "rev-vdW-DF2 single point on a slab in our DFT code, with a search for lower electronic states, 6 runs (112 to 150 atoms): 34 to 782 s each on 16 vCPUs (AMD EPYC, Intel Xeon).", "a search for a fragment's poses with the learned potential PET-MAD (134 atoms): 1,696 s on 16 vCPUs (AMD EPYC).", "a search for a fragment's poses among spectators with the learned potential PET-MAD (150 atoms): 2,071 s on 16 vCPUs (AMD EPYC).", "r²SCAN+rVV10 single point on a slab in our DFT code, with a search for lower electronic states, 3 runs (112 to 150 atoms): 170 to 313 s each on 16 vCPUs (AMD EPYC, Intel Xeon).", "optB88-vdW single point on a slab in our DFT code, with a search for lower electronic states, 3 runs (112 to 150 atoms): 28 to 203 s each on 16 vCPUs (AMD EPYC, Intel Xeon).", "RPBE single point on a slab in our DFT code, with a search for lower electronic states, 3 runs (112 to 150 atoms): 56 to 88 s each on 16 vCPUs (Intel Xeon).", "rev-vdW-DF2 force constants of an adsorbate by finite differences in our DFT code, 7 runs (150 atoms): 1,096 to 2,950 s each on 16 vCPUs (AMD EPYC, Intel Xeon)."]}